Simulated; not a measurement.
{"film": "amorphous In–Ga oxide (In:Ga = 3:1)", "defect": "one added H", "method": "Plane-wave PAW DFT in VASP 6.6.1, with the potentials In_d, Ga_d_GW, Zn, O and H, at 450 eV, in a periodic amorphous cell of about 72 metal atoms, made self-consistent at the one k-point (¼, ¼, ¼). Each run begins with a rough one in PBEsol, which in a charged cell gives a BRMIX warning, as it starts from neutral atoms. Every run is a single point at a structure that r²SCAN relaxed in our DFT code, in a cell that a learned potential had quenched. A defect's structure is a minimum from a search about one site. It needn't be the lowest there, nor its charge the stable one. The cell has one defect for about 100 O, and a uniform background cancels any charge. Its O are matched to the perfect film's by the least movement, which also names any vacant site, and a distance from the defect is from the nearest of that site and its H. r²SCAN and LAK are meta-GGAs, and HSE06 is a screened hybrid. A quadrupole coupling, as NMR sees it, is C_Q = eQV_zz/h, where V_zz is the largest principal value in size of the electric field gradient at the nucleus, with the atoms at rest and no spin. η is that tensor's asymmetry, from 0 to 1, and near 1 the sign of C_Q means little. Q is 2.85783 for ²H, −25.58 for ¹⁷O, 772 for ¹¹⁵In, 107 for ⁷¹Ga and 122 for ⁶⁷Zn, in mb (Pyykkö, Mol. Phys. 116, 1328, 2018), the last good to 8%. The cores are frozen, so their polarisation is left out. The atoms described are any H, any hydroxyl's O, the nearest metal to any H on metal and, where electrons are trapped, the nearby metal or pair of metals whose spheres gain most s electrons in r²SCAN. Beside an H, those must also match the metals that hold the electrons in our DFT code. If that leaves no O or no metal, the most changed one is added, which is that within 4 Å whose 1s level the defect moves most, up or down. In, Ga and Zn count as bonded to O within 2.65, 2.35 and 2.5 Å, and to H within 2.45, 2.2 and 2.25, and H to O within 1.3.", "film's_making": "The film is modelled by 8 cubic, periodic and stoichiometric cells of 180 atoms, with no surface and no hydrogen of their own. A learned potential cooled each from a melt, at 10 K/ps from 1,900 to 700 K, at no pressure. r²SCAN relaxed the cells to zero pressure, though a cube keeps a shear stress of about 1 GPa, and aged them: it put a vacancy (neutral, and +2) or a proton at each O, or a hydride beside each metal atom, relaxed, undid that and relaxed again, and kept any form that was over 0.04 eV lower with no O–O or metal–metal bond. A wider search can still find lower ones. A sputtered or ALD film isn't made so, and its structure may differ.", "known_errors": "Against PySCF's r²SCAN with all electrons in 11 small molecules, the gradients at In, Ga and Zn were on average 10 to 12% too small with the usual potentials, and 2 to 4% with semicore ones, which free the next s and p shells. With either they were about 4% too small at O, and 3% too large at H. In four cells of amorphous InGaZnO₄, semicore potentials raised In's by 10%, Ga's by 9% and Zn's by 4%. No value here is corrected for that. In five defects' cells with the usual potentials, a cutoff of 600 eV or four k-points moved an element's in r²SCAN by under 1% on average. No larger cell was tried, and no second code has repeated a film.", "lab_check": "Against seven measured couplings of Zn, Ga and O in crystalline oxides and hydroxides, r²SCAN's median miss was 20%, which misses our bar of 15%, LAK's 20% and HSE06's 18%. r²SCAN's were 20 to 26% too small at three Ga, 43% at the one Zn, and up to 17% too large at three O. With semicore potentials, which we tried afterwards, its median miss was 18%. We found none at In or H, or in a film.", "series": "Quadrupole couplings: added H atoms in amorphous In–Ga oxide (In:Ga = 3:1)", "cell": {"name": "cell 7, site 162", "atoms_with_no_defect": "In54 Ga18 O108", "side_Å": 13.26, "film's_density_g/cm³": 6.51}, "charge": "−1", "hydrogen_is": "H on metal", "atoms_within_4_Å_of_the_defect_or_described_below,_by_their_numbers_in_this_cell,_xyz_in_Å": "H 180: 0.00 0.00 0.00; In 48: 0.47 -1.77 0.22; In 26: -1.47 0.52 1.71; O 165: -0.73 -0.01 -2.20; O 139: 0.34 -0.39 2.30; Ga 64: -0.65 1.73 -1.49; O 141: 2.20 -0.98 -0.65; O 162: -2.33 -0.99 0.22; O 77: -1.85 1.82 -0.07; Ga 57: 2.30 0.81 -0.90; O 89: 1.11 2.17 -1.28; Ga 58: -1.98 -1.41 -1.64; O 152: 2.35 1.73 0.99; O 108: -0.70 -2.77 -1.36; O 123: -0.34 -3.00 1.71; In 45: 2.20 0.48 2.75; O 106: -0.99 2.47 2.39; In 24: -3.77 0.84 -0.35; In 25: -2.39 -2.72 1.47; O 175: 2.52 0.77 -2.99", "about_this_form": ["In r²SCAN this form's highest filled level lies over the conduction edge or within 0.3 eV of it, so in a larger cell the band may take its electrons.", "This form came from a search for H on metal, which usually isn't the lowest at this charge: in r²SCAN a hydroxyl beside a metal–metal bond is often lower."], "nuclei": [{"nucleus": "²H of atom 180", "is": "an H on metal", "neighbours_(and_how_many_O_each_metal_has)": "In at 1.84 Å (5 O), In at 2.31 Å (6 O); nearest O at 2.32 and 2.36 Å", "C_Q_MHz": {"r²SCAN": 0.04, "LAK": 0.041, "HSE06": 0.041}, "η": {"r²SCAN": 0.4, "LAK": 0.4, "HSE06": 0.41}}, {"nucleus": "¹⁷O of atom 139", "is": "the most changed O within 4 Å", "neighbours_(and_how_many_O_each_metal_has)": "In at 2.11 Å (6 O), In at 2.11 Å (6 O), In at 2.18 Å (6 O), In at 2.50 Å (5 O)", "from_the_defect_Å": 2.36, "in_the_perfect_film": "In at 2.13 Å (6 O), In at 2.15 Å (6 O), In at 2.24 Å (6 O), In at 2.42 Å (6 O)", "moved_from_there_Å": 0.37, "in_the_perfect_film_in_r²SCAN": {"C_Q_MHz": 2.42, "η": 0.54}, "C_Q_MHz": {"r²SCAN": 3.51, "LAK": 3.37, "HSE06": 3.81}, "η": {"r²SCAN": 0.89, "LAK": 0.87, "HSE06": 0.86}}, {"nucleus": "¹¹⁵In of atom 48", "is": "the nearest metal to an H on metal", "neighbours": "O at 2.10, 2.10, 2.21, 2.27 and 2.50 Å; H at 1.84 Å; nearest metal Ga at 3.10 Å", "from_the_defect_Å": 1.84, "in_the_perfect_film": "O at 2.08, 2.10, 2.18, 2.24, 2.24 and 2.45 Å; nearest metal Ga at 3.03 Å", "moved_from_there_Å": 0.15, "in_the_perfect_film_in_r²SCAN": {"C_Q_MHz": -229, "η": 0.95}, "C_Q_MHz": {"r²SCAN": -273, "LAK": -272, "HSE06": -287}, "η": {"r²SCAN": 0.9, "LAK": 0.91, "HSE06": 0.91}}], "other_atoms_within_4_Å": {"columns": "the atom (and its neighbours), its distance from the defect in Å, C_Q in MHz in the perfect film in r²SCAN, the same here in r²SCAN, LAK and HSE06, and η here in r²SCAN", "rows": ["In 26 (6 O and 1 H, was 6 O) 2.32 234 248 244 261 0.36", "O 165 (InGa2) 2.32 5.06 5.73 5.47 5.92 0.19", "Ga 64 (4 O) 2.38 14.4 -11.9 -12.0 -12.3 0.99", "O 141 (In2Ga) 2.50 5.44 4.43 3.99 4.67 0.89", "O 162 (In3Ga) 2.54 -1.92 3.58 3.41 3.80 0.40", "O 77 (In3Ga) 2.59 -2.15 -2.13 -2.05 -2.20 0.73", "Ga 57 (5 O) 2.60 21.0 -21.1 -21.5 -21.9 0.93", "O 89 (InGa2) 2.75 4.79 4.95 4.65 5.12 0.66", "Ga 58 (6 O) 2.93 -11.7 -14.1 -14.2 -14.5 0.90", "O 152 (In3Ga) 3.08 -2.45 -2.35 -2.21 -2.51 0.61", "O 108 (In2Ga) 3.16 4.51 4.71 4.39 4.93 0.65", "O 123 (In3) 3.47 3.22 3.84 3.64 3.97 0.26", "In 45 (6 O) 3.56 -144 157 155 164 0.66", "O 106 (In3) 3.57 5.19 5.04 4.55 5.37 0.23", "In 24 (6 O, was 5 O) 3.88 195 190 189 197 0.94", "In 25 (6 O) 3.91 185 -171 170 180 1.00", "O 175 (InGa2) 3.98 3.89 4.07 3.78 4.21 0.73"]}, "run_times": ["r²SCAN ground state, with core levels and field gradients, in VASP, 2 runs (180 to 181 atoms): 620 to 654 s each on 16 vCPUs (Intel Xeon).", "LAK ground state, with core levels and field gradients, in VASP (181 atoms): 846 s on 16 vCPUs (AMD EPYC).", "HSE06 ground state, with core levels and field gradients, in VASP (181 atoms): 2,741 s on 16 vCPUs (AMD EPYC)."]}